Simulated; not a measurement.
{"formula": "ReP4", "space_group": "Pbca", "property": "band gap under pressure", "method": {"name": "r²SCAN, from cells of slightly less and more volume with the shape and atoms relaxed, at 0 K", "program": "dft", "known_error": "In our tests of r²SCAN on nine mostly stiff crystals without moments, the gap's dE/d ln V was on average 1.0 eV from the measured one and its dE/dP 7 meV per GPa, though a soft crystal's error per GPa can be many times that."}, "notes": ["The slopes leave out spin–orbit coupling, which can change them."], "structure": {"cell": {"a": 6.252, "b": 9.267, "c": 10.877}, "sites": [["Re", "8c", 0.1219, 0.1095, 0.0757], ["P", "8c", 0.0007, 0.2086, 0.4303], ["P", "8c", 0.0618, 0.2169, 0.7355], ["P", "8c", 0.1885, 0.5524, 0.7381], ["P", "8c", 0.2435, 0.5435, 0.4185]], "relaxed_in": "r²SCAN", "starting_structure": "a calculated one from the Materials Project"}, "values": {"gap_slope_with_pressure_meV_per_GPa": 8.2, "gap_slope_with_log_volume_eV": -1.35, "least_direct_gap_slope_with_log_volume_eV": -1.71, "hydrostatic_bulk_modulus_GPa": 164}, "ground_state": {"method": "r²SCAN", "program": "dft", "energy_above_hull_meV_per_atom": 0, "band_gap_eV": 0.92, "band_gap_with_spin_orbit_eV": 0.9, "magnetic_order": "none"}, "notes_on_the_results": {"notes": ["With 2% less and more volume (steps of 0.02 in ln V), and the shape and atoms relaxed, the pressure changes by +3.44 and −3.13 GPa, which is a bulk modulus of 164 GPa. Each 1% of volume changes a by 0.36%, b by 0.34% and c by 0.30%.", "The r²SCAN gap changes by +28 meV when squeezed and by −26 meV when stretched, so dE/d ln V is −1.35 eV and dE/dP is 8.2 meV per GPa.", "The least direct gap changes by +35 meV when squeezed and by −33 meV when stretched, so its dE/d ln V is −1.71 eV and its dE/dP is 10.4 meV per GPa.", "The remaining notes are on the crystal's structure and ground state.", "At its size, the gap in r²SCAN is typically 20 to 40% too narrow, by our tests, and can be under half the real one."]}, "run_times": {"this_property": ["r²SCAN relaxation in a fixed cell, 6 runs (40 atoms, 60 k-points): from 22 s (3 steps) to 70 s (6 steps) on 16 vCPUs, summing to 3.8 min.", "r²SCAN single point with band energies, 3 runs (40 atoms, 54 k-points): from 23 s (bands at 37 k-points) to 53 s (bands at 36 k-points) on 16 vCPUs, summing to 1.7 min.", "Together these used 87 vCPU-minutes."]}}